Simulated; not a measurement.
{"formula": "Ag2SnTeS2", "space_group": "Cmc2_1", "property": "Seebeck coefficient against doping and temperature", "of": {"carriers": "holes"}, "method": {"name": "Boltzmann equation at a constant relaxation time, on r²SCAN's bands with spin–orbit coupling and without rVV10", "program": "The DFT code and BoltzTraP2 26.3.1", "known_error": "In our tests on 18 doped crystals with gaps under 1 eV in r²SCAN, it missed 76 measured coefficients by 24 μV/K in the median, and nine in ten by under 100."}, "notes": ["BoltzTraP2 interpolated the bands from 186 k-points that symmetry leaves distinct, and misses further points near the edges by about 2 meV.", "The undoped values hang on the gap, and the coefficient above all on the assumption that electrons and holes have the same relaxation time. At 300 K they hold only for a perfect crystal, since a real one's defects can outnumber so few carriers. At 300 K the coefficient can be tens of μV/K off, since the sums count no state over 18 kT from the Fermi level.", "Each mass is that of one parabolic band with as many holes and the same conductivity or Seebeck coefficient. Those are of the holes alone, and count the undoped crystal's own among them.", "The values without an axis are for grains of all orientations side by side.", "While one sign of carrier conducts, the coefficient depends on how the relaxation time changes with energy, and not on its length. The second set of values has scattering in proportion to the density of states, which in doped crystals missed measurements by more, nearly always falling short, and sometimes had the wrong sign.", "Doping only moves the Fermi level in the static crystal's bands, which is crude at 10²¹ per cm³. Phonon drag and polarons are left out, and whether the crystal can be so doped or so heated isn't calculated.", "The remaining notes are on the crystal's structure and ground state.", "r²SCAN+rVV10 puts Cu's and Ag's filled d levels too high, so such a compound's gap is typically 0.6 to 1.1 eV too narrow, and can close."], "caution": "Some of these results are doubtful; see the notes after them.", "values": {"net_doping_per_cm3": [1e+18, 1e+19, 1e+20, 1e+21], "seebeck_coefficient_microvolt_per_K": {"300 K": [540, 346, 170, 63], "600 K": [532, 457, 268, 111], "900 K": [-140, 382, 323, 147]}, "seebeck_coefficient_with_scattering_by_density_of_states_microvolt_per_K": {"300 K": [439, 251, 102, 12], "600 K": [-398, 309, 178, 44], "900 K": [-287, -326, 170, 77]}, "seebeck_coefficient_by_axis_microvolt_per_K": {"a": {"300 K": [546, 350, 173, 61], "600 K": [449, 460, 271, 111], "900 K": [-230, 301, 327, 153]}, "b": {"300 K": [543, 348, 168, 60], "600 K": [546, 451, 260, 101], "900 K": [-118, 388, 311, 132]}, "c": {"300 K": [536, 343, 172, 66], "600 K": [548, 462, 273, 119], "900 K": [-108, 406, 331, 155]}}, "conductivity_over_relaxation_time_1e18_per_ohm_m_s": {"300 K": [0.033, 0.33, 3.2, 24], "600 K": [0.031, 0.28, 2.7, 22], "900 K": [0.22, 0.27, 2.3, 19]}, "conductivity_over_relaxation_time_by_axis_1e18_per_ohm_m_s": {"a": {"300 K": [0.014, 0.14, 1.3, 11], "600 K": [0.015, 0.12, 1.2, 9.7], "900 K": [0.15, 0.13, 1.0, 8.5]}, "b": {"300 K": [0.039, 0.39, 3.8, 27], "600 K": [0.036, 0.32, 3.1, 24], "900 K": [0.22, 0.3, 2.5, 20]}, "c": {"300 K": [0.046, 0.45, 4.3, 35], "600 K": [0.043, 0.39, 3.8, 32], "900 K": [0.28, 0.39, 3.3, 28]}}, "undoped_seebeck_coefficient_microvolt_per_K": {"300 K": -655, "600 K": -318, "900 K": -209}, "undoped_seebeck_coefficient_with_scattering_by_density_of_states_microvolt_per_K": {"300 K": -870, "600 K": -416, "900 K": -263}, "undoped_seebeck_coefficient_by_axis_microvolt_per_K": {"a": {"300 K": -777, "600 K": -390, "900 K": -266}, "b": {"300 K": -597, "600 K": -290, "900 K": -194}, "c": {"300 K": -629, "600 K": -298, "900 K": -187}}, "undoped_conductivity_over_relaxation_time_1e18_per_ohm_m_s": {"300 K": 5.5e-05, "600 K": 0.027, "900 K": 0.26}, "undoped_conductivity_over_relaxation_time_by_axis_1e18_per_ohm_m_s": {"a": {"300 K": 4e-05, "600 K": 0.02, "900 K": 0.2}, "b": {"300 K": 5.4e-05, "600 K": 0.027, "900 K": 0.26}, "c": {"300 K": 7.2e-05, "600 K": 0.034, "900 K": 0.33}}, "undoped_carriers_of_each_sign_per_cm3": {"300 K": 210000000000000.0, "600 K": 1.2e+17, "900 K": 1.5e+18}, "fermi_level_below_the_valence_band_top_eV": {"300 K": [-0.09, -0.03, 0.05, 0.19], "600 K": [-0.25, -0.13, 0.0, 0.17], "900 K": [-0.38, -0.26, -0.08, 0.14]}, "conductivity_mass_in_electron_masses": {"300 K": [0.86, 0.86, 0.89, 1.2], "600 K": [1.0, 1.0, 1.0, 1.3], "900 K": [1.2, 1.2, 1.2, 1.5]}, "seebeck_mass_in_electron_masses": {"300 K": [1.4, 1.5, 1.6, 2.1], "600 K": [1.8, 1.8, 1.8, 2.0], "900 K": [1.9, 1.9, 1.9, 2.0]}, "highest_power_factor_over_relaxation_time_1e10_W_per_m_K2_s": {"300 K": 11, "600 K": 28, "900 K": 42}, "doping_at_that_power_factor_per_cm3": {"300 K": 5e+20, "600 K": 6e+20, "900 K": 8e+20}, "seebeck_coefficient_at_that_power_factor_microvolt_per_K": {"300 K": 85, "600 K": 143, "900 K": 166}, "with_a_coefficient_of_at_least_100_microvolt_per_K": {"highest_power_factor_over_relaxation_time_1e10_W_per_m_K2_s": {"300 K": 11}, "doping_at_that_power_factor_per_cm3": {"300 K": 4e+20}, "seebeck_coefficient_at_that_power_factor_microvolt_per_K": {"300 K": 101}}, "gap_of_these_bands_eV": 0.53}, "structure": {"cell": {"a": 12.358, "b": 7.323, "c": 7.091}, "sites": [["Ag", "8b", 0.1831, 0.1474, 0], ["Sn", "4a", 0, 0.3117, 0.4404], ["Te", "4a", 0, 0.3203, 0.8373], ["S", "8b", 0.1658, 0.1672, 0.3528]], "relaxed_in": "r²SCAN+rVV10", "starting_structure": "a calculated one from the Alexandria database"}, "ground_state": {"method": "r²SCAN+rVV10", "program": "dft", "energy_above_hull_meV_per_atom": 79, "magnetic_order": "none"}, "notes_on_the_results": {"notes": ["The undoped crystal's own electrons and holes change the coefficient by 10 μV/K or more up to 10¹⁸ per cm³ at 600 K and up to 10¹⁹ at 900 K, and the second set's often at heavier doping and lower temperature too. Those values, of which some even have their sign reversed, hang on the gap, and on giving electrons and holes the same relaxation time. r²SCAN usually makes a gap too narrow. HSE06 gives these bands a gap of 1.06 eV.", "The bands have a gap of 0.53 eV, against a gap of 0.55 eV without spin–orbit coupling.", "Within 0.3 eV of their top, the valence bands have maxima at Γ (one valley), at Γ (one valley, 0.03 eV lower), at a point near k = (1, 0.3, 0) (2 valleys, in one spin–orbit branch, 0.14 eV lower), at a point near k = (0, 0.67, 0) (2 valleys, in one spin–orbit branch, 0.15 eV lower) and further off at other points. Here k is in the reciprocal axes of the conventional cell. Valleys with a barrier of under 15 meV between them count as one. Where the coupling parts the spins, a valley that is named for a point may lie beside it.", "The highest power factor is sought among the dopings of 10¹⁷ to 10²¹ per cm³ that give the coefficient the carriers' own sign, and leave the Fermi level within 0.5 eV of the gap. At 300 K its coefficient is under 100 μV/K in size, so the carriers' own conduction of heat would leave a poor thermoelectric."]}, "run_times": {"this_property": ["r²SCAN single point, 2 runs (12 atoms): 15 s (36 k-points) and 29 s (120 k-points) on 4 vCPUs (AMD EPYC).", "r²SCAN single point with band energies (12 atoms, 72 k-points, bands at 84 k-points): 18 s on 16 vCPUs (AMD EPYC).", "r²SCAN single point with band energies (12 atoms, 72 k-points, bands at 4 k-points): 20 s on 4 vCPUs (AMD EPYC).", "r²SCAN+SOC single point with band energies, 4 runs (12 atoms, 60 k-points): from 32 s (bands at 31 k-points) to 60 s (bands at 70 k-points) on 16 vCPUs (AMD EPYC), summing to 3.0 min.", "BoltzTraP2, band interpolation and Boltzmann transport (12 atoms, 14 bands, 186 irreducible k-points): 12 s on 4 vCPUs (AMD EPYC).", "BoltzTraP2, band interpolation and search for valleys (12 atoms, 14 bands, 186 irreducible k-points): 8 s on 4 vCPUs (AMD EPYC).", "Together these used 59 vCPU-minutes."]}}